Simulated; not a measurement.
{"step": "Ni(EtCp)* + H* → Ni* + EtCpH*", "abbreviations": {"EtCpH": "1-ethylcyclopentadiene, C7H10", "EtCp": "ethylcyclopentadienyl, C7H9"}, "face": "Ni(111)", "about": "Part of a network of reactions for the thermal atomic layer deposition of Ni on itself. The slab was cut from the crystal at rev-vdW-DF2's lattice (a = 3.497 Å), and is 6.1 Å thick, with its lowest 50% of atoms held. It's a magnet in rev-vdW-DF2, with up to 0.7 μB on an atom, and the learned potentials that proposed its structures take no spin. In rev-vdW-DF2's tests of this slab with Cl, CO and an adatom, a finer k-mesh than the energies' moved an energy of adsorption by up to 0.01 eV (0.8%), a wider cell (where the site was the same) by 0.007 eV (0.4%), and more held layers by 0.01 eV (0.6%), where the percentages are of those energies' mean size. r²SCAN+rVV10 makes the clean slab a stronger magnet than rev-vdW-DF2 does (0.81 μB an atom against 0.65), and can stand apart on it: counted from CH₄ and H₂, it puts a C atom 0.48 eV higher, against at most 0.13 on the pure metals without spin.", "method": "Plane-wave PAW DFT in our DFT code. rev-vdW-DF2 made the structures and vibrations, from starts that learned potentials proposed, and r²SCAN+rVV10, optB88-vdW and RPBE are single points on those structures. optB88-vdW is close kin to rev-vdW-DF2, so their agreement shows little, and RPBE has no dispersion, so it binds large fragments too weakly. A star marks what is adsorbed. Each fragment is alone in its cell on a clean face, where a film that grows is crowded and rough. Energies are electronic, with no zero-point energy unless they say so. The slab is Ni64, with its lowest 32 atoms held, in a cell of 0.85 nm² by 25 Å, with a dipole correction. Its k-mesh is 2×2 shifted for structures and 3×3 shifted for energies, which are extrapolated from a Gaussian smearing of 0.2 eV. Each energy had a search for lower electronic states. rev-vdW-DF2's also tested for a magnet, and the other methods have spin only where it found one. Wavenumbers are with the slab held still, so by the reduced mass the stretch of a bond to one of its atoms is too low, by up to about half where that atom is much the lighter. Reactants and products are each at their lowest found, and apart, from runs that aren't among those timed here. Atoms count as bonded within 1.22 times the sum of their covalent radii plus 0.1 Å, and hollows of different stacking aren't told apart.", "search": "The learned potential PET-MAD began 64 scans, and refined the lowest. Another learned potential climbed from 32 copies of the lowest tops. DFT tried 3 of the lowest paths, and a lower one may exist. Moves between sites and conformers are taken to be faster than the step. One calculator jumped between all these structures, which is the likely cause of any warning on its trajectory's energy.", "known_errors": ["Against 15 barriers of small molecules on Ru, Rh, Ir and NiAl, derived from measurements (three are those of functionals that match molecular beams, one of them RPBE), the mean absolute error was 0.41 eV (46% of the mean size) in rev-vdW-DF2, 0.50 (55%) in r²SCAN+rVV10, 0.35 (39%) in optB88-vdW and 0.16 (18%) in RPBE. On average rev-vdW-DF2 put the 7 from the gas 0.56 eV (77%) too low, the 5 splittings on the surface 0.29 eV (31%) too low and the 3 recombinations 0.28 eV (22%) too high. In rev-vdW-DF2, 29 differences between them of over 0.2 eV (0.87 on average) were 58% off, and 86% had the right sign. So rev-vdW-DF2 missed our pass mark (0.2 eV and 25%, with differences under 50% off and 85% right in sign). RPBE met it. Trends between faces are barely tested. No measured case had a halogen, a precursor or a large ligand, or was on Mo or a silicide.", "In all 26 whole reactions that were checked against tabulated enthalpies (of metal halides, carbonyls and RuO₄), all four methods put the way from the gaseous precursor to the film too far uphill, by a mean 1.6 to 1.9 eV a molecule (47% to 57% of the mean size). Their spread doesn't show this error, and how it's shared among the steps is unknown.", "A random 162 steps were searched again on PET-MAD alone, about three times as hard and from another seed. In rev-vdW-DF2 its top was over 0.1 eV lower (about 14% of a typical barrier) in 24, and that much higher in 11. Only 10 of the lower ones were converged saddles that lead to the products, and those were at most 0.5 eV lower.", "As a test of the program alone, VASP made r²SCAN+rVV10 single points on the same structures for 1099 steps of smaller fragments without spin. Its barriers differed from our DFT code's by a mean 0.004 eV (0.6% of their mean size), and by at most 0.03."], "outcome": "On the lowest proposed path DFT couldn't converge this step's saddle, so the barrier is only an estimate, which may be too high or too low. The top is no stationary point: DFT relaxed it with its reacting coordinates held where PET-MAD's path was highest, and with springs on any other bond within the adsorbate that was about to part. ", "reaction_energy_eV": {"rev-vdW-DF2": 0.9, "r²SCAN+rVV10": 0.99, "optB88-vdW": 0.93, "RPBE": 1.48, "range": "0.58 eV, 54% of their mean size (0.09 eV without RPBE)", "signs": "agree"}, "in_rev-vdW-DF2": {"apart": {"Ni(EtCp)*": "Ni to 3 Ni", "H*": "H to 3 Ni", "Ni*": "Ni to 3 Ni", "EtCpH*": "C to 1 Ni (×4)"}, "at_the_top": {"bonds_to_the_slab_Å": {"Ni1–Ni(s)": [2.23, 2.25, 2.49], "C9–Ni(s)": [2.07], "C10–Ni(s)": [2.03], "C12–Ni(s)": [2.14], "C14–Ni(s)": [1.95], "C16–Ni(s)": [2.12], "H18–Ni(s)": [1.6]}, "own_bonds_Å": {"C2–C6": 1.52, "C6–C9": 1.52, "C9–C10": 1.51, "C10–C12": 1.48, "C12–C14": 1.46, "C9–C16": 1.45, "C14–C16": 1.46}, "bader_charge_e": -0.41, "bader_charges_e": {"Ni1": -0.01, "C2": 0.01, "C6": 0.06, "C9": -0.09, "C10": -0.11, "C12": -0.15, "C14": -0.1, "C16": -0.13}, "work_function_eV": {"clean": 5.33, "with_it": 3.86}, "d_band_centre_of_the_bonded_atoms_when_clean_eV": -1.46, "moment_of_the_cell_μB": {"clean": 41.45, "with_it": 40.51}, "largest_move_of_a_slab_atom_Å": 0.23, "wavenumbers_cm-1": "754i 29 58 80 96 101 133 139 220 222 235 274 297 384 409 538 558 603 650 728 739 749 785 834 854 934 941 965 1012 1028 1036 1041 1116 1164 1211 1243 1261 1284 1314 1349 1354 1408 1423 1435 1447 2851 2869 2919 2966 3001 3004 3017 3047 3059", "structure_Å": "Ni1 0.00 0.00 1.76; C2 -1.12 5.42 3.22; H3 -0.64 4.51 3.61; H4 -0.66 5.64 2.24; H5 -0.87 6.25 3.90; C6 -2.63 5.28 3.10; H7 -3.08 6.23 2.78; H8 -3.05 5.07 4.11; C9 -3.14 4.18 2.19; C10 -2.46 2.84 2.11; H11 -1.66 2.60 2.82; C12 -3.51 1.82 1.91; H13 -3.39 0.80 2.26; C14 -4.81 2.50 1.97; H15 -5.69 2.03 2.43; C16 -4.56 3.93 2.05; H17 -5.31 4.63 2.42; H18 -1.33 2.97 1.12; Ni(s) 1.34 0.25 -0.03; Ni(s) 0.03 -1.83 0.08; Ni(s) -1.24 0.21 -0.07; Ni(s) -3.68 4.58 0.23; Ni(s) -2.43 2.35 0.13; Ni(s) -4.96 2.37 0.03"}}, "run_times": ["a search for a fragment's poses with the learned potential PET-MAD (81 atoms): 590 s on 16 vCPUs (AMD EPYC).", "a search for a step's saddles with the learned potential PET-MAD (82 atoms): 4,937 s on 16 vCPUs (AMD EPYC).", "rev-vdW-DF2 search for a saddle and its ends in our DFT code, with the learned potential PET-MAD choosing the steps (82 atoms): 10,597 s on 16 vCPUs (Intel Xeon).", "rev-vdW-DF2 relaxation of a slab in our DFT code (64 atoms): 78 s on 16 vCPUs (AMD EPYC).", "rev-vdW-DF2 single point on a slab in our DFT code, with a search for lower electronic states, 3 runs (64 to 82 atoms): 123 to 328 s each on 16 vCPUs (AMD EPYC, Intel Xeon).", "r²SCAN+rVV10 single point on a slab in our DFT code, with a search for lower electronic states, 2 runs (64 to 82 atoms): 551 to 859 s each on 16 vCPUs (AMD EPYC).", "optB88-vdW single point on a slab in our DFT code, with a search for lower electronic states, 2 runs (64 to 82 atoms): 449 to 463 s each on 16 vCPUs (Intel Xeon).", "RPBE single point on a slab in our DFT code, with a search for lower electronic states, 2 runs (64 to 82 atoms): 169 to 187 s each on 16 vCPUs (AMD EPYC, Intel Xeon).", "searches for saddles and their ends with a learned potential, and not DFT (82 atoms): 38 s on one shared H100.", "rev-vdW-DF2 force constants of an adsorbate by finite differences in our DFT code, 3 runs (82 atoms): 984 to 2,254 s each on 16 vCPUs (AMD EPYC, Intel Xeon)."]}